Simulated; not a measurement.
{"formula": "Ag2InBS4", "space_group": "I-4", "property": "elastic stiffness", "method": {"name": "r²SCAN, from the stresses under strains of about 1% with the atoms relaxed, at 0 K", "program": "dft", "known_error": "In our tests of r²SCAN on semiconductors and insulators without moments, the bulk modulus was typically 6% from the measured one (167 crystals), and the shear modulus 4%, mostly too high (57)."}, "notes": ["The constants are the independent ones, in Voigt's notation, with x along a and y in the plane of a and b.", "The first three moduli are a polycrystal's, as Hill's means of Reuss's and Voigt's bounds, and they give the sound speeds and the Debye temperature. The hydrostatic bulk modulus is a single crystal's, in the limit of zero pressure. The minimum conductivity is Cahill's estimate of what vibrations alone would carry in the same solid fully disordered, at high temperature, and isn't the crystal's.", "An elastically stable crystal can still have unstable vibrations.", "The remaining notes are on the crystal's structure and ground state.", "r²SCAN puts Cu's and Ag's filled d levels too high, so such a compound's gap is typically 0.6 to 1.1 eV too narrow, and can close."], "values": {"bulk_modulus_GPa": 73.7, "shear_modulus_GPa": 17.7, "young_modulus_GPa": 49.2, "poisson_ratio": 0.39, "elastically_stable": true, "elastic_constants_GPa": {"C11": 96.4, "C12": 63.1, "C13": 64.1, "C33": 88.6, "C44": 16.7, "C66": 27.5, "C16": 0.5}, "density_g_per_cm3": 4.82, "hydrostatic_bulk_modulus_GPa": 73.6, "bulk_modulus_bounds_GPa": [73.6, 73.8], "shear_modulus_bounds_GPa": [17.2, 18.2], "universal_anisotropy_index": 0.29, "bulk_over_shear_modulus": 4.16, "young_moduli_along_x_y_z_GPa": [44.4, 44.4, 37.1], "linear_compressibilities_along_x_y_z_per_TPa": [4.14, 4.14, 5.29], "longitudinal_sound_speed_km_per_s": 4.49, "transverse_sound_speed_km_per_s": 1.92, "mean_sound_speed_km_per_s": 2.17, "debye_temperature_K": 237, "minimum_lattice_thermal_conductivity_W_per_m_K": 0.62}, "structure": {"cell": {"a": 5.657, "c": 10.108}, "sites": [["Ag", "2a", 0, 0, 0], ["Ag", "2c", 0, 0.5, 0.25], ["In", "2b", 0, 0, 0.5], ["B", "2d", 0, 0.5, 0.75], ["S", "8g", 0.1993, 0.2954, 0.6437]], "relaxed_in": "r²SCAN", "starting_structure": "a calculated one, made by putting other elements into a structure from the Materials Project or the Crystallography Open Database and relaxing it with the learned potential PET-OMat"}, "ground_state": {"method": "r²SCAN", "program": "dft", "energy_above_hull_meV_per_atom": 23, "magnetic_order": "none"}, "run_times": {"this_property": ["r²SCAN relaxation in a fixed cell for the elastic constants, 5 runs (8 atoms, 5×5×5 k-mesh): from 8 s (3 steps) to 3.0 min (6 steps) on 4 vCPUs, summing to 5.9 min."]}}